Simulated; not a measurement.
{"formula": "PdSe2O5", "space_group": "C2/c", "property": "refractive index and optical absorption", "method": {"name": "r²SCAN+rVV10 by independent particles, moved to HSE06's gap, without excitons, local fields, phonons or spin–orbit coupling", "program": "dft", "known_error": "In our tests on 54 crystals with direct gaps over 1.2 eV, it missed the refractive index measured below the gap by 3% on average, while Abbe numbers were about a quarter too high, and absorption near the edge was often only half the measured."}, "notes": ["If this gap lies between the filled and the empty d levels of Pd, excitations within that shell can absorb light far below it.", "The onsets share the error of HSE06's gap. We have no test on such crystals, and in our tests on nine compounds of Pd, Pt or Ir without moments, none an oxide, fluoride or chloride, HSE06 missed the measured gap by 0.3 eV on average, either way.", "Coordinates of k are in the reciprocal axes of the conventional cell.", "The remaining notes are on the crystal's structure and ground state.", "In our tests on compounds of Rh, Ir, Pd, Pt or Au with oxygen or a halogen, the gap in r²SCAN+rVV10 was typically 30 to 50% narrower than HSE06's, which may itself be too wide."], "caution": "Some of these results are doubtful; see the notes after them.", "structure": {"cell": {"a": 12.172, "b": 5.598, "c": 7.065, "beta": 107.59}, "sites": [["Pd", "4a", 0, 0, 0], ["Se", "8f", 0.1397, 0.4115, 0.3208], ["O", "4e", 0, 0.5508, 0.25], ["O", "8f", 0.1296, 0.2299, 0.1266], ["O", "8f", 0.1293, 0.2313, 0.5076]], "relaxed_in": "r²SCAN+rVV10", "starting_structure": "a measured one from the Crystallography Open Database"}, "values": {"refractive_index_at_long_wavelengths": 2.06, "electronic_permittivity": 4.25, "refractive_index_at_589_nm": 2.12, "refractive_index_at_589_nm_by_polarisation": {"at 7° from a": 2.1, "along b": 2.13, "nearly perpendicular to the ab plane": 2.14}, "birefringence_at_long_wavelengths": 0.038, "birefringence_at_589_nm": 0.046, "abbe_number": 22, "onset_of_direct_absorption_at_1_per_μm_eV": 3.45, "onset_above_band_gap_eV": 0.6, "onset_of_direct_absorption_at_10_per_μm_eV": 4.75, "direct_absorption_at_589_nm_per_μm": 0, "efficiency_of_an_ideal_solar_cell_0.5_μm_thick_by_direct_absorption_percent": 1.4}, "ground_state": {"method": "r²SCAN+rVV10", "program": "dft", "energy_above_hull_meV_per_atom": 0, "magnetic_order": "none"}, "notes_on_the_results": {"notes": ["Every transition is moved up by 1.62 eV, which makes the least direct gap 2.86 eV, as in HSE06. That is also its band gap.", "The transition across r²SCAN+rVV10's least direct gap, at a point near k = (0.09, 0.49, 0), is forbidden or nearly so: its Kane energy 2|p|²/m is under 0.01 eV. No transition at that point up to 3.0 eV higher has a mean Kane energy of 1 eV.", "Direct absorption that is under 1 per μm, but can still matter in a thick piece, begins at the least direct gap of 2.86 eV.", "Some polarisation reaches 1 per μm at 3.44 eV, and at 3.65 eV all of them do, a spread of 0.21 eV.", "Up to 10 eV, the mean ε₂, smoothed, has peaks of 0.76 at 4.1 eV, 5.7 at 5.7 eV, 4.8 at 6.8 eV and 4.3 at 8.3 eV.", "Sunlight (AM1.5G) offers 2.7 mA/cm² above the band gap of 2.86 eV, of which a film 500 nm thick on a mirror, with no reflection at its front, absorbs 0.6. With only the radiative loss of a perfect absorber with that gap, a film's efficiency would be 1.4%. That is as uncertain as the absorption near the edge.", "The shift exceeds the gap that it corrects, so the strength of the absorption near the edge is uncertain. Local fields would lower the index and the absorption most for light polarised perpendicular to its chains."]}, "run_times": {"this_property": ["HSE06 single point with band energies (16 atoms, 75 k-points, bands at 2 k-points): 2.6 min on 16 vCPUs (AMD EPYC).", "r²SCAN+rVV10 single point with independent-particle optics, 2 runs (16 atoms, 72 k-points): 17 s (1 k-point for the optics, 32 empty bands) and 11 min (60 empty bands) on 4 vCPUs.", "Together these used 87 vCPU-minutes."]}}